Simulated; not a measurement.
{"formula": "ScPoBr", "space_group": "Pmmn", "property": "spin–orbit splittings at the band edges", "method": {"name": "r²SCAN with spin–orbit coupling", "program": "dft", "known_error": "In our tests on 11 semiconductors with no atom heavier than tellurium, r²SCAN's split-off energies were typically 5% under the measured ones (in Carrier and Wei, arXiv:cond-mat/0403409), while its gaps are usually too narrow, and its spin splittings have had only one test against measurement (Sakano et al., arXiv:1205.3005)."}, "notes": ["The bands, and so the gap, were made self-consistent with spin–orbit coupling, with no atom moved.", "The crystal has an inversion, which with time reversal keeps every level twofold, so no band's spins are split.", "Coordinates of k are in the reciprocal axes of the conventional cell.", "The remaining notes are on the crystal's structure and ground state.", "Nearly all the compounds of Po from which the hull is built are copies of like elements' compounds, so a missing competing phase is likelier than usual.", "The ground state's two gaps alone don't show whether spin–orbit coupling has inverted the bands.", "Without spin–orbit coupling, the gap in r²SCAN+rVV10 of a compound of Pb, Bi or Po can be far wider than the real one, as it is in PbTe and Bi₂Te₃.", "With spin–orbit coupling a gap in r²SCAN+rVV10 is usually too narrow, unless the bands are inverted, so it needn't be nearer the real one than the gap without."], "caution": "Some of these results are doubtful; see the notes after them.", "values": {"r²SCAN_gap_without_the_coupling_eV": 0.4, "r²SCAN_gap_with_the_coupling_eV": 0.1, "valence_top_at": "Γ", "conduction_bottom_at": "near k = (0.47, 0, 0)", "valence_spin_splitting_meV": 0, "valence_spin_splitting_coefficient_α_eV_Å": 0, "conduction_spin_splitting_meV": 0, "conduction_spin_splitting_coefficient_α_eV_Å": 0}, "structure": {"origin_choice": 2, "cell": {"a": 3.989, "b": 5.972, "c": 7.976}, "sites": [["Sc", "2a", 0.25, 0.25, 0.1394], ["Po", "2b", 0.25, 0.75, 0.1406], ["Br", "2b", 0.25, 0.75, 0.6371]], "relaxed_in": "r²SCAN+rVV10", "starting_structure": "a guess, made by putting other elements into another crystal's structure, with its cell estimated from like compounds, by learned potentials and a fit to DFT's volumes"}, "ground_state": {"method": "r²SCAN+rVV10", "program": "dft", "energy_above_hull_meV_per_atom": 32, "magnetic_order": "none"}, "notes_on_the_results": {"notes": ["In so narrow a gap the coupling may have inverted the bands, which this calculation doesn't check.", "Without the coupling, neither edge is a threefold level that lies clear of the other bands, so no split-off energy is given."]}, "run_times": {"this_property": ["r²SCAN single point, 2 runs (6 atoms): 9 s (210 k-points) and 11 s (48 k-points) on 4 vCPUs (Intel Xeon).", "r²SCAN single point with band energies, 3 runs (6 atoms, 120 k-points): from 11 s (bands at 7 k-points) to 20 s (bands at 139 k-points) on 4 vCPUs (Intel Xeon), summing to 49 s.", "r²SCAN+SOC single point with band energies (6 atoms, 90 k-points, with a search for the band edges over many further k-points): 58 s on 16 vCPUs (AMD EPYC).", "Together these used 20 vCPU-minutes."]}}